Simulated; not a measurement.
{"formula": "MnTa2NbS8", "space_group": "Pmm2", "property": "orbital make-up of the electronic states", "method": {"name": "r²SCAN+rVV10, with Löwdin's projections of the states", "program": "our DFT code", "known_error": "In our tests on 61 crystals, our DFT code and VASP agreed within 0.05 eV on a centre and 1 point on a share nine times in ten, but another choice of orbitals often changes a share by 10 to 60% of itself, and typically moves a centre by 0.1 eV, or by 0.3 for an early metal's d and 0.7 for a metal's p."}, "notes": ["Our DFT code projects the states on free atoms' orbitals, made orthogonal by Löwdin's method, and our own script averages over energy, so counts and shares are approximate.", "A shell's centre is the mean energy of the middle 80% of its filled states, over all its element's atoms, and its marks are the means around their 10% and 90% points. Its count includes its share of the bonds, so a formally empty shell has one too.", "Energies are from the Fermi level, and states are counted down to −12 eV, or −17 for Ta 5d, Nb 4d and S 3p. A shell may have gaps between its marks, so its centre is a mean and needn't be a level. Weight in a distant band can pull a mark far out, and the centre too.", "Densities of states are of both spins, and are converged to about 5%, except beside narrow peaks and in dips. Those at the Fermi level are averaged over about 0.1 eV, so beside a steep edge they take in its tail.", "The rest of the states lies in shells that aren't named, such as most elements' outer s, or in no orbital, as between the atoms. Most metals' empty p shells aren't projected on, so their neighbours' counts and shares take in part of that weight.", "These states are calculated without spin–orbit coupling, which would split Ta 5d.", "The remaining notes are on the crystal's structure and ground state.", "Without a U, r²SCAN+rVV10 can turn an insulating sulfide or selenide with moments into a metal, as r²SCAN did GaV₄S₈ in our tests, though most such metals had no gap in HSE06 either.", "r²SCAN+rVV10 can give a metal moments that are too large, or that the real one lacks, and can choose the wrong order."], "caution": "The crystal's structure or ground state is in some doubt; see the notes after the results.", "values": {"filled_shells": {"Mn 3d": {"electrons_per_atom": 5.5, "centre_eV": -3.0, "lower_mark_eV": -5.0, "upper_mark_eV": -1.1}, "Ta 5d": {"electrons_per_atom": 3.8, "centre_eV": null, "lower_mark_eV": null, "upper_mark_eV": -0.5}, "Nb 4d": {"electrons_per_atom": 4.0, "centre_eV": null, "lower_mark_eV": null, "upper_mark_eV": -0.2}, "S 3p": {"electrons_per_atom": 4.4, "centre_eV": -3.31, "lower_mark_eV": -5.5, "upper_mark_eV": -1.4}}, "states_at_the_fermi_level_per_eV_per_atom": 0.42, "mean_states_per_eV_per_atom_in_ranges_from_the_fermi_level": {"−1.5 to 0 eV": 0.43, "−0.3 to 0 eV": 0.66, "0 to 0.3 eV": 0.27, "0 to 1.5 eV": 0.35}, "shares_at_the_fermi_level_percent": {"Ta 5d": 34, "Nb 4d": 29, "S 3p": 22, "Mn 3d": 10, "the rest": 6}, "states_at_the_fermi_level_per_eV_per_atom_of_its_element": {"Mn 3d": 0.49, "Ta 5d": 0.85, "Nb 4d": 1.44, "S 3p": 0.14}}, "structure": {"cell": {"a": 3.304, "b": 12.213, "c": 5.684}, "sites": [["Mn", "1a", 0, 0, 0], ["Ta", "1c", 0.5, 0, 0.5139], ["Ta", "1d", 0.5, 0.5, 0.8258], ["Nb", "1b", 0, 0.5, 0.3408], ["S", "2g", 0, 0.123, 0.3305], ["S", "2g", 0, 0.3737, 0.9999], ["S", "2h", 0.5, 0.12, 0.8547], ["S", "2h", 0.5, 0.3701, 0.5001]], "relaxed_in": "r²SCAN+rVV10", "starting_structure": "a calculated one, made by putting other elements into a structure from the Materials Project or the Crystallography Open Database and relaxing it with the learned potential PET-OMat"}, "ground_state": {"method": "r²SCAN+rVV10", "program": "our DFT code", "energy_above_hull_meV_per_atom": 69, "magnetic_order": "antiferromagnetic", "kind_of_order_is_decided_in_this_method": false}, "notes_on_the_results": {"notes": ["Part of Ta 5d lies far down, among the s bands, which pull its lower mark down to −10.2 eV, and can pull its centre too, which comes out at −3.63 eV, so neither is given as a value.", "Part of Nb 4d lies far down, among the s bands, which pull its lower mark down to −9.3 eV, and can pull its centre too, which comes out at −3.10 eV, so neither is given as a value.", "Within 1.5 eV of the Fermi level the density of states, per eV and atom and averaged over about 0.1 eV, is highest (1.13) at the lower end of that range. Within 1.5 eV of the Fermi level it is lowest (0.077) at −0.60 eV.", "The remaining notes are on the crystal's structure and ground state.", "The magnetic order is undecided, since the lowest states are too close to rank with confidence."]}, "run_times": {"this_property": ["Our DFT code, r²SCAN+rVV10 single point with density of states (24 atoms, 108 k-points, 720-point k-mesh for the density of states, spin-polarised): 2.5 min on 16 vCPUs (AMD EPYC)."]}}